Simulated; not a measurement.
{"formula": "YAl3(BO3)4", "space_group": "R32", "property": "sound speeds, the Debye temperature, and rough estimates of the thermal conductivity", "method": {"name": "Christoffel's equation for sound, starting from the crystal as relaxed in RPBE", "program": "dft", "run_in": "RPBE", "by_quantity": ["Debye temperature, longitudinal speed of sound, transverse speed of sound: RPBE, from the elastic constants"], "in_general": "The elastic constants, from strained cells in the ground state's own method, give the speeds and the Debye temperature. Cahill's model gives the conductivity of a glass, and Slack's formula a rough one for the crystal, with no scattering calculated and the anharmonicity guessed from Poisson's ratio. In our test on 51 measured crystals, with r²SCAN's elastic constants, Slack's was typically off by a factor of 2.6, either way. The ground state's own program gives the stresses. Our own scripts fit the elastic constants to them, and apply the published formulas."}, "values": {"longitudinal_sound_speed_of_a_polycrystal_in_km/s": 8.91, "shear_sound_speed_of_a_polycrystal_in_km/s": 4.79, "Debye_mean_of_the_sound_speeds_in_km/s": 5.28, "highest_sound_speed_in_any_direction_in_km/s": 10.16, "lowest_sound_speed_in_any_direction_in_km/s": 3.97, "acoustic_impedance_of_a_polycrystal_in_MRayl": 31.6, "Debye_temperature_from_the_elastic_constants_in_K": 743, "least_lattice_thermal_conductivity_at_300_K_by_Cahill's_model_in_W/(m_K)": 1.58, "lattice_thermal_conductivity_at_300_K_by_Slack's_formula_in_W/(m_K)": 8.0}, "structure": {"cell": {"a": 9.419, "c": 7.407}, "sites": [["Y", "3a", 0, 0, 0], ["Al", "9d", 0.4452, 0, 0], ["B", "3b", 0, 0, 0.5], ["B", "9e", 0.5561, 0, 0.5], ["O", "9e", 0.1484, 0, 0.5], ["O", "9e", 0.408, 0, 0.5], ["O", "18f", 0.0317, 0.8158, 0.1878]], "relaxed_in": "RPBE", "starting_structure": "a calculated one from the Materials Project"}, "notes_on_the_results": {"notes": ["Sound, from the elastic constants by the DFT code's RPBE: in a polycrystal 8.91 km/s lengthwise and 4.79 in shear, from a bulk modulus of 173 GPa, a shear modulus of 81.4 GPa and a density of 3.55 g/cm³. Its acoustic impedance is 31.6 MRayl.", "The three waves' speeds in km/s are 10.12, 5.31 and 3.97 along a; 8.20, 4.21 and 4.21 along c. Over all directions they range from 3.97 to 10.16.", "Debye temperature: 743 K, from a mean speed of 5.28 km/s, which is over the single crystal's directions and weights the slowest waves most.", "Cahill's model gives 1.58 W/(m K) at 300 K for the conductivity that its lattice would have as a glass, which is roughly the least that it could have.", "Slack's formula gives 8 W/(m K) at 300 K, for 20 atoms in the primitive cell and a Grüneisen parameter of 1.75, which is only guessed from Poisson's ratio, 0.30. No scattering of phonons was calculated."]}, "run_times": {"this_calculation": ["RPBE relaxation in a fixed cell for the elastic constants, 4 runs (20 atoms, 100 k-points): from 15 s (6 steps) to 31 s (7 steps) on 16 vCPUs, summing to 91 s.", "RPBE relaxation in a fixed cell for the elastic constants (20 atoms, 100 k-points, 2 steps): 8 s on 4 vCPUs (AMD EPYC).", "Together these used 25 vCPU-minutes."]}}